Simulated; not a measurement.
{"formula": "Co2GeO4", "space_group": "R-3m", "property": "lattice thermal conductivity", "of": {"temperature_K": 600}, "method": {"name": "the phonons' Boltzmann equation with three-phonon, four-phonon and isotope scattering but none by spins, and wave-like tunnelling between branches, on forces from r²SCAN+U", "program": "The DFT code, phono3py 4.13 and FourPhonon 1.3, with our own scripts for the force constants", "known_error": "In our test of r²SCAN near 300 K on 44 crystals that are bonded in three dimensions, it lay typically 13% above single crystals' measured values and 50% above polycrystals', and one in ten was off by a factor of 2. None of those was a metal or a magnet, or held hydrogen."}, "notes": ["Those differ slightly, which adds to the error of any difference between the runs, and can by itself fail a check.", "The crystal is taken as perfectly ordered, and any mixing of its elements on one kind of site, as in a solid solution, would usually lower the conductivity, and greatly if their masses differ widely.", "The conductivity is a mean over directions, for the perfect lattice as it is at 0 K, whether or not that survives to this temperature.", "The force constants were fitted to the forces in 46 randomly displaced supercells, with Born charges found by perturbation theory with PBEsol+U, on the crystal as relaxed in that, with a U of 3.32 eV on Co.", "The strongest bonds set the cubic forces' share, which says little of a loosely held atom.", "The carriers' medians are weighted by the heat that each mode carries, and that of the free path needn't be the product of the other two. These medians follow whichever modes still carry the heat, so more scattering can raise them.", "Branches are counted from the lowest at each wavevector.", "The phonons' mesh has 729 wavevectors, and a listed mode's share of the heat is that of all its equivalent wavevectors together. The modes nearest Γ also stand for the longer waves that the mesh misses, so their shares, and those of the lowest frequencies, depend on the mesh.", "Tunnelling between branches is in the conductivity, and is left out of the shares of the heat and of the medians.", "The grains' walls are taken to scatter every phonon. The values by axis within one grain have the bulk crystal's tunnelling.", "An element's sites are numbered in the order in which the structure lists them.", "The heat capacity and the diffusivity too are the vibrations' alone.", "Wavevectors q are in the reciprocal axes of the conventional cell.", "The remaining notes are on the crystal's structure and ground state.", "In our tests on oxides, the gap in r²SCAN with a U missed measured ones by 0.5 eV on average, and was about as often too wide as too narrow.", "r²SCAN+U can choose the wrong magnetic order, or give one to a crystal that really has none.", "With a U, an order of the d orbitals can distort a crystal far more than it really does."], "structure": {"cell": {"a": 5.897, "c": 14.423}, "sites": [["Co", "3a", 0, 0, 0], ["Co", "9d", 0.5, 0, 0.5], ["Ge", "6c", 0, 0, 0.3756], ["O", "6c", 0, 0, 0.2525], ["O", "18h", 0.1645, 0.8355, 0.5833]], "relaxed_in": "r²SCAN+U (U = 2.3 eV on Co)", "starting_structure": "a calculated one from the Materials Project"}, "values": {"conductivity_W_per_m_K": 10, "conductivity_by_axis_W_per_m_K": {"a": 10, "b": 10, "c": 11}, "isotopically_pure_conductivity_W_per_m_K": 10, "conductivity_in_100_nm_grains_W_per_m_K": 6.8, "conductivity_by_axis_within_one_100_nm_grain_W_per_m_K": {"a": 6.7, "b": 6.7, "c": 7.2}, "frequency_below_which_heat_is_carried_in_100_nm_grains_cm-1": {"50%": 109, "90%": 227}, "percent_of_heat_by_the_lowest_three_branches_in_100_nm_grains": 70, "lattice_thermal_diffusivity_mm2_per_s": 2.8, "isochoric_heat_capacity_MJ_per_m3_K": 3.71, "heat_carriers": {"median_free_path_nm": 41, "median_speed_km_per_s": 3.6, "median_lifetime_ps": 9.3, "percent_of_heat_capacity_that_carries_half_the_heat": 0.74}, "frequency_below_which_heat_is_carried_cm-1": {"50%": 81, "90%": 193}, "percent_of_heat_by_frequency_cm-1": {"0 to 50": 17, "50 to 75": 27, "75 to 100": 15, "100 to 125": 15, "125 to 150": 8, "150 to 175": 5, "175 to 200": 3, "200 to 225": 3, "225 to 250": 2, "over 250": 5}, "percent_of_heat_by_branch": {"1": 20, "2": 31, "3": 29, "4": 2, "5": 1, "6": 2, "7 to 42": 15}, "modes_that_carry_the_most_heat": [{"branch": 3, "at": "q = (1/9, 0, 0)", "equivalent_wavevectors": 6, "frequency_cm-1": 52, "speed_km_per_s": 7.1, "lifetime_ps": 40, "percent_of_heat": 8.5}, {"branch": 3, "at": "q = (0, 0, 1/3)", "equivalent_wavevectors": 2, "frequency_cm-1": 56, "speed_km_per_s": 7.2, "lifetime_ps": 38, "percent_of_heat": 3.3}, {"branch": 3, "at": "q = (1/9, 0, 1/3)", "equivalent_wavevectors": 6, "frequency_cm-1": 76, "speed_km_per_s": 6.9, "lifetime_ps": 17, "percent_of_heat": 3.2}, {"branch": 2, "at": "q = (1/9, 0, 0)", "equivalent_wavevectors": 6, "frequency_cm-1": 26, "speed_km_per_s": 3.6, "lifetime_ps": 56, "percent_of_heat": 3.0}, {"branch": 2, "at": "q = (0, 1/9, 1/3)", "equivalent_wavevectors": 6, "frequency_cm-1": 40, "speed_km_per_s": 3.7, "lifetime_ps": 50, "percent_of_heat": 2.7}, {"branch": 2, "at": "q = (1/9, 0, 1/3)", "equivalent_wavevectors": 6, "frequency_cm-1": 40, "speed_km_per_s": 3.8, "lifetime_ps": 40, "percent_of_heat": 2.2}, {"branch": 1, "at": "q = (0, 1/9, 1/3)", "equivalent_wavevectors": 6, "frequency_cm-1": 39, "speed_km_per_s": 3.7, "lifetime_ps": 37, "percent_of_heat": 2.0}, {"branch": 3, "at": "q = (0, 1/9, 1/3)", "equivalent_wavevectors": 6, "frequency_cm-1": 74, "speed_km_per_s": 6.9, "lifetime_ps": 10, "percent_of_heat": 1.9}], "heat_capacity_weighted_anharmonic_linewidth_percent_of_frequency": 3.1, "cubic_forces_at_classical_thermal_displacements_percent_of_harmonic": 23, "four_phonon_percent_of_heat_carrying_phonons_scattering": 8, "tunnelling_percent_of_conductivity": 7}, "ground_state": {"method": "r²SCAN+U", "program": "dft", "energy_above_hull_meV_per_atom": 0, "magnetic_order": "antiferromagnetic"}, "notes_on_the_results": {"notes": ["The forces are those of the antiferromagnetic state that was calculated, at 0 K. Its spins or orbitals then have less symmetry than the crystal, so the fit averages the force constants over their domains, and misses the harmonic forces by 2.6%. Heat that the spins carry is left out, and so is their scattering of phonons. That scattering would lower the lattice's part, above all where the spins are disordered. In our test at 300 K, MnF₂, MnO and MnTe, and NiO and Fe₂O₃ with a U, came out at 0.7 to 1.4 times their measured conductivities, but Cr₂O₃ at 3.4 times.", "The conductivity would be 8% higher without four-phonon scattering, and unchanged in the relaxation-time approximation.", "Our own correction for the longest sound waves, which phono3py's mesh samples poorly, gives 12% of the conductivity.", "Tunnelling isn't calculated again for the mean values without four-phonon scattering, with one isotope of each element and in grains, but is held at 0.69 W/(m K).", "By the fitted force constants, the lowest optical mode at Γ is 143 cm⁻¹, with 93% of its kinetic energy on Co (61% on Co2 and 32% on Co1); and the lowest mode of the waves that double the cell, at q = (1/2, 0, 1/2), is 112 cm⁻¹, moving the atoms mostly perpendicular to c, with 64% of its kinetic energy on Co (40% on Co2 and 24% on Co1), 22% on O (14% on O2) and 15% on Ge.", "A separate calculation of its harmonic spectrum, by frozen waves, found no imaginary mode at its own wavevectors.", "The remaining notes are on the crystal's structure and ground state.", "The crystal's structure is within 0.1 Å of space group Fd-3m.", "The crystal's relaxation began in space group Fd-3m with 14 atoms in the primitive cell, and didn't keep that symmetry."]}, "run_times": {"this_property": ["Drawing of randomly displaced supercells: 3 s on 4 vCPUs (Intel Xeon).", "r²SCAN+U single point, 48 runs (spin-polarised): from 38 s (112 atoms, 1 k-point) to 19 min (140 atoms, 6 k-points) on 16 vCPUs (AMD EPYC), summing to 4.1 h.", "r²SCAN+U single point, with its SCF unconverged, 2 runs (6 k-points, spin-polarised): 29 min (112 atoms) and 61 min (140 atoms) on 16 vCPUs (AMD EPYC).", "r²SCAN+U single point, 2 runs (6 k-points, spin-polarised): 44 min (112 atoms) and 2.0 h (140 atoms) on 32 vCPUs.", "PBEsol+U single point, 2 runs (28 atoms, 32 k-points, spin-polarised): 19 to 30 s each on 4 vCPUs (AMD EPYC).", "PBEsol+U search for the lowest filling of the orbitals (28 atoms, 15 k-points, spin-polarised, light settings): 2.3 min on 4 vCPUs (AMD EPYC).", "PBEsol+U relaxation, 2 runs (28 atoms, spin-polarised): 23 s (32 k-points, 7 steps) and 38 s (160 k-points, 2 steps) on 16 vCPUs (AMD EPYC).", "PBEsol+U single point with band energies, 2 runs (28 atoms, 160 k-points, spin-polarised): 35 s (bands at 5 k-points) and 65 s (bands at 77 k-points) on 16 vCPUs (AMD EPYC).", "PBEsol+U DFPT permittivity and Born charges with their ground state (28 atoms, 64 k-points, 64-point k-mesh for the field's response in a reduced basis, spin-polarised): 9.0 min on 16 vCPUs (AMD EPYC).", "phono3py and FourPhonon, phonon Boltzmann transport with three-phonon scattering and randomly sampled four-phonon processes, after a fit of force constants to given forces (14 atoms, 729 three-phonon q-points): 5.3 min on 16 vCPUs (Intel Xeon).", "Together these used 182 vCPU-hours."]}}